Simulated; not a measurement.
{"step": "cyclo[CH(SiH3)CHCHCHCH]* → cyclo[CH(SiH2)CHCHCHCH]* + H*", "face": "C54-TiSi₂(131)", "about": "Part of a network of reactions for the thermal atomic layer deposition of TiSi2 on itself. The slab was cut from the crystal at rev-vdW-DF2's lattice (a = 4.805, b = 8.267, c = 8.541 Å), and is 7.5 Å thick, with its lowest 50% of atoms held and Si and Ti outermost. In rev-vdW-DF2 its surface energy is 10% above that of the lowest face that was tried, (111), at chemical potentials midway between those of the film's equilibria with its two neighbouring solids. In rev-vdW-DF2's tests of this slab with Cl, CO and an adatom, a finer k-mesh than the energies' moved an energy of adsorption by up to 0.01 eV (0.8%), a wider cell (where the site was the same) by 0.008 eV (0.5%), and more held layers by 0.01 eV (0.7%), where the percentages are of those energies' mean size. By rev-vdW-DF2's static energies this ending would take up more Si even at the film's Si-poor limit, so a lone fragment here binds to a face that would probably be partly covered. The film is taken to be this form of the crystal, though it may grow in another, or be amorphous.", "method": "Plane-wave PAW DFT in our DFT code. rev-vdW-DF2 made the structures and vibrations, from starts that learned potentials proposed, and r²SCAN+rVV10, optB88-vdW and RPBE are single points on those structures. optB88-vdW is close kin to rev-vdW-DF2, so their agreement shows little, and RPBE has no dispersion, so it binds large fragments too weakly. A star marks what is adsorbed. Each fragment is alone in its cell on a clean face, where a film that grows is crowded and rough. Energies are electronic, with no zero-point energy unless they say so. The slab is Ti24Si48, with its lowest 36 atoms held, in a cell of 1.11 nm² by 25 Å, with a dipole correction. Its k-mesh is 2×2 shifted for structures and 3×3 shifted for energies, which are extrapolated from a Gaussian smearing of 0.2 eV. Each energy had a search for lower electronic states. rev-vdW-DF2's also tested for a magnet, and the other methods have spin only where it found one. Wavenumbers are with the slab held still, so by the reduced mass the stretch of a bond to one of its atoms is too low, by up to about half where that atom is much the lighter. Reactants and products are each at their lowest found, and apart, from runs that aren't among those timed here. For a metal complex that any cycle doses, a whole silane, H2, O2, O3 and N2O, that is only among the forms in which it lands from the gas. Free molecules and solids were relaxed in rev-vdW-DF2 too, in cells and meshes of their own, and each method has one cutoff for them and the slab. Atoms count as bonded within 1.22 times the sum of their covalent radii plus 0.1 Å, and hollows of different stacking aren't told apart.", "search": "The learned potential PET-MAD began 18 scans and 40 guesses with the bonds half made, and refined the lowest, which it also tried at 24 other places. Another learned potential climbed from 32 copies of the lowest tops. DFT tried 1 of the lowest paths, and a lower one may exist. Moves between sites and conformers are taken to be faster than the step. One calculator jumped between all these structures, which is the likely cause of any warning on its trajectory's energy.", "known_errors": ["Against 15 barriers of small molecules on Ru, Rh, Ir and NiAl, derived from measurements (three are those of functionals that match molecular beams, one of them RPBE), the mean absolute error was 0.41 eV (46% of the mean size) in rev-vdW-DF2, 0.50 (55%) in r²SCAN+rVV10, 0.35 (39%) in optB88-vdW and 0.16 (18%) in RPBE. On average rev-vdW-DF2 put the 7 from the gas 0.56 eV (77%) too low, the 5 splittings on the surface 0.29 eV (31%) too low and the 3 recombinations 0.28 eV (22%) too high. In rev-vdW-DF2, 29 differences between them of over 0.2 eV (0.87 on average) were 58% off, and 86% had the right sign. So rev-vdW-DF2 missed our pass mark (0.2 eV and 25%, with differences under 50% off and 85% right in sign). RPBE met it. Trends between faces are barely tested. No measured case had a halogen, a precursor or a large ligand, or was on Mo or a silicide.", "A random 162 steps were searched again on PET-MAD alone, about three times as hard and from another seed. In rev-vdW-DF2 its top was over 0.1 eV lower (about 14% of a typical barrier) in 24, and that much higher in 11. Only 10 of the lower ones were converged saddles that lead to the products, and those were at most 0.5 eV lower.", "As a test of the program alone, VASP made r²SCAN+rVV10 single points on the same structures for 1099 steps of smaller fragments without spin. Its barriers differed from our DFT code's by a mean 0.004 eV (0.6% of their mean size), and by at most 0.03."], "outcome": "The top is a saddle that was converged on DFT's forces, with a negative curvature along its mode. DFT relaxations from its two sides gave the structures before and after it. Those could stop at 0.05 eV/Å, so either may be a shelf and no true minimum.", "top_above_the_reactants_eV": {"rev-vdW-DF2": 0.06, "r²SCAN+rVV10": 0.07, "optB88-vdW": 0.08, "RPBE": 0.06, "range": "0.02 eV, of values near zero (0.02 eV without RPBE)"}, "top_above_the_free_molecule_eV": {"rev-vdW-DF2": -2.31, "r²SCAN+rVV10": -2.41, "optB88-vdW": -2.11, "RPBE": -0.6, "range": "1.81 eV, 97% of their mean size (0.30 eV without RPBE)", "signs": "agree"}, "reaction_energy_eV": {"rev-vdW-DF2": -0.08, "r²SCAN+rVV10": -0.12, "optB88-vdW": -0.01, "RPBE": -0.07, "range": "0.11 eV, of values near zero (0.11 eV without RPBE)", "signs": "too near zero to tell"}, "rates": {"about": "By transition-state theory, at kT/h over the highest in free energy of the top and the two sides, with no tunnelling, diffusion or count of equivalent paths. Where two fragments meet, a constant is per site, and is to be multiplied by both coverages. The adsorbate's atoms vibrate harmonically on a rigid slab, with imaginary modes and those under 50 cm⁻¹ raised to that, which understates the entropy of what is loosely bound.", "°C": [200, 300, 400], "forward": {"rev-vdW-DF2_zero_point_change_to_the_top_eV": -0.07, "rev-vdW-DF2_prefactor_over_the_top_at_300_°C_per_s": "9.7e+12", "log10_rate_constant_per_s": {"rev-vdW-DF2": [13.0, 13.0, 13.1], "r²SCAN+rVV10": [12.9, 13.0, 13.0], "optB88-vdW": [12.8, 12.9, 12.9], "RPBE": [13.0, 13.0, 13.1], "range": [0.2, 0.1, 0.2], "range_without_RPBE": [0.2, 0.1, 0.2]}}, "backward": {"rev-vdW-DF2_zero_point_change_to_the_top_eV": -0.02, "rev-vdW-DF2_prefactor_over_the_top_at_300_°C_per_s": "9.4e+12", "log10_rate_constant_per_s": {"rev-vdW-DF2": [11.6, 11.9, 12.1], "r²SCAN+rVV10": [11.1, 11.5, 11.7], "optB88-vdW": [12.2, 12.4, 12.5], "RPBE": [11.8, 12.0, 12.2], "range": [1.1, 0.9, 0.8], "range_without_RPBE": [1.1, 0.9, 0.8]}}, "from_the_gas": {"about": "Of an ideal gas that is trapped at every collision, and then either leaves or takes this step, on 15 sites a nm².", "collisions_per_site_and_s_at_10_Pa": [8200.0, 7500.0, 6900.0], "log10_chance_per_collision": {"rev-vdW-DF2": [0.0, 0.0, 0.0], "r²SCAN+rVV10": [0.0, 0.0, 0.0], "optB88-vdW": [0.0, 0.0, 0.0], "RPBE": [-0.1, -0.6, -1.3], "range": [0.1, 0.6, 1.3], "range_without_RPBE": [0.0, 0.0, 0.0]}}}, "in_rev-vdW-DF2": {"apart": {"cyclo[CH(SiH3)CHCHCHCH]*": "Si to 2 Ti; H to 1 Ti (×2); C to 1 Ti (×2); C to 2 Ti; C to 1 Si", "H*": "H to 2 Ti", "cyclo[CH(SiH2)CHCHCHCH]*": "Si to 3 Si and 2 Ti; H to 1 Ti; C to 1 Ti (×3); C to 2 Ti; C to 1 Si"}, "along_the_path": {"before": {"eV_against_the_top_on_the_structures_mesh": -0.06, "parting_Si1–H2_Å": 1.69, "bonded": "Si to 2 Ti; H to 1 Ti (×2); C to 1 Ti (×2); C to 2 Ti; C to 1 Si"}, "top": {"eV_against_the_top_on_the_structures_mesh": 0.0, "parting_Si1–H2_Å": 2.02, "bonded": "Si to 2 Ti; H to 1 Ti (×2); C to 1 Ti (×2); C to 2 Ti; C to 1 Si"}, "after": {"eV_against_the_top_on_the_structures_mesh": -0.02, "parting_Si1–H2_Å": 2.35, "bonded": "Si to 2 Ti; H to 1 Si and 1 Ti; H to 1 Ti; C to 1 Ti (×2); C to 2 Ti; C to 1 Si"}}, "at_the_top": {"bonds_to_the_slab_Å": {"Si1–Ti(s)": [2.58, 2.78], "H2–Ti(s)": [1.84], "H4–Ti(s)": [1.95], "C7–Ti(s)": [2.65], "C9–Ti(s)": [2.24], "C11–Ti(s)": [2.45, 2.58], "C13–Si(s)": [1.94]}, "own_bonds_Å": {"Si1–H3": 1.5, "Si1–H4": 1.62, "Si1–C5": 1.95, "C5–C7": 1.5, "C7–C9": 1.39, "C9–C11": 1.44, "C5–C13": 1.56, "C11–C13": 1.53}, "bader_charge_e": -1.7, "bader_charges_e": {"Si1": 1.65, "C5": -0.58, "C7": -0.11, "C9": -0.19, "C11": -0.33, "C13": -0.59}, "work_function_eV": {"clean": 4.38, "with_it": 4.17}, "d_band_centre_of_the_bonded_atoms_when_clean_eV": 1.09, "largest_move_of_a_slab_atom_Å": 0.18, "wavenumbers_cm-1": "454i 111 123 160 197 249 275 287 342 445 504 561 601 609 666 715 739 762 769 805 849 868 904 959 987 1018 1062 1080 1132 1177 1195 1228 1324 1354 1413 1527 2085 2842 2968 2980 3047 3108", "structure_Å": "Si1 0.00 0.00 1.73; H2 0.88 -1.65 0.96; H3 0.98 0.06 2.86; H4 -0.48 1.54 1.84; C5 -1.52 -0.99 2.43; H6 -1.29 -1.11 3.51; C7 -2.92 -0.44 2.33; H8 -3.19 0.57 2.66; C9 -3.84 -1.47 2.16; H10 -4.92 -1.37 2.29; C11 -3.18 -2.66 1.68; H12 -3.59 -3.66 1.92; C13 -1.68 -2.38 1.74; H14 -1.06 -3.18 2.19; Ti(s) 0.73 -0.74 -0.64; Ti(s) -0.25 2.17 0.01; Ti(s) -3.91 -1.09 -0.04; Ti(s) -3.02 -3.97 -0.54; Si(s) -1.36 -2.06 -0.14"}}, "run_times": ["a search for a fragment's poses with the learned potential PET-MAD (86 atoms): 1,099 s on 16 vCPUs (Intel Xeon).", "a search for a step's saddles with the learned potential PET-MAD (86 atoms): 544 s on 16 vCPUs (AMD EPYC).", "rev-vdW-DF2 search for a saddle and its ends in our DFT code, with the learned potential PET-MAD choosing the steps (86 atoms): 355 s on 16 vCPUs (Intel Xeon).", "rev-vdW-DF2 relaxation of a slab in our DFT code (72 atoms): 31 s on 16 vCPUs (AMD EPYC).", "rev-vdW-DF2 single point on a slab in our DFT code, with a search for lower electronic states, 3 runs (72 to 86 atoms): 14 to 344 s each on 16 vCPUs (AMD EPYC, Intel Xeon).", "r²SCAN+rVV10 single point on a slab in our DFT code, with a search for lower electronic states, 2 runs (72 to 86 atoms): 104 to 272 s each on 16 vCPUs (AMD EPYC, Intel Xeon).", "optB88-vdW single point on a slab in our DFT code, with a search for lower electronic states, 2 runs (72 to 86 atoms): 31 to 128 s each on 16 vCPUs (AMD EPYC, Intel Xeon).", "RPBE single point on a slab in our DFT code, with a search for lower electronic states, 2 runs (72 to 86 atoms): 37 to 40 s each on 16 vCPUs (Intel Xeon).", "searches for saddles and their ends with a learned potential, and not DFT (86 atoms): 8 s on one shared H100.", "rev-vdW-DF2 force constants of an adsorbate by finite differences in our DFT code, 3 runs (86 atoms): 296 to 866 s each on 16 vCPUs (AMD EPYC, Intel Xeon)."]}